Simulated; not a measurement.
{"formula": "Rb2PuF7", "space_group": "C2/c", "property": "effective masses", "method": {"name": "r²SCAN without spin–orbit coupling or phonons, as the bare bands' conductivity masses, averaged over each edge's carriers at 300 K", "program": "The DFT code and BoltzTraP2 26.3.1"}, "notes": ["A carrier's mass is the harmonic mean over directions.", "The distance to the next band is the least at one k-point, among the states within 0.1 eV of the edge.", "A density-of-states mass is that of one band with both spins which would hold as many carriers.", "The moments are held in their order, which a real crystal may have lost at 300 K. Another order, even of nearly the same energy, can halve or double a heavy mass.", "Values are capped at 50 mₑ. A heavier mass is only rough, and the interpolation's noise can make it far too light.", "In reality an actinide's 5f bands are much changed by spin–orbit coupling and by correlation, which are left out, so the figures for any edge that is made of them are only a rough guide.", "Coordinates of k are in the reciprocal axes of the conventional cell.", "The remaining notes are on the crystal's structure and ground state.", "A partly filled 5f shell has several states in r²SCAN, and a calculation can end in one that is up to 0.1 eV per atom above the lowest, with another gap and another ranking of the magnetic orders.", "r²SCAN puts the filled 5f levels of plutonium too high and the empty ones too low, so the real gap may be much wider than r²SCAN's, as it was by 1.5 to 2 eV in our tests of three dioxides.", "With spin–orbit coupling a gap in r²SCAN is usually too narrow, so it needn't be nearer the real one than the gap without.", "r²SCAN can choose the wrong magnetic order, or give one to a crystal that really has none."], "caution": "Some of these results are doubtful; see the notes after them.", "values": {"electron_mass_mₑ": 31, "electron_masses_by_direction_mₑ": {"along b": 16, "at 4° from a": 47, "at 4° from the normal to the ab plane": "over 50"}, "electron_density_of_states_mass_mₑ": 15, "effective_density_of_conduction_states_at_300_K_per_cm3": 1.4e+21, "conduction_bottom_at": "zone-boundary point k = (1, 0, 0)", "distance_to_the_next_conduction_band_of_its_spin_eV": 0.0, "distance_to_the_conduction_bottom_of_the_other_spin_eV": 0.84, "hole_mass_mₑ": "over 50", "hole_masses_by_direction_mₑ": {"at 7° from c": "over 50", "at 7° from the normal to the bc plane": "over 50", "along b": "over 50"}, "hole_density_of_states_mass_mₑ": 25, "effective_density_of_valence_states_at_300_K_per_cm3": 3.2e+21, "valence_top_at": "zone-boundary point k = (0.5, 0.5, −0.5)", "distance_to_the_next_valence_band_of_its_spin_eV": 0.0, "distance_to_the_valence_top_of_the_other_spin_eV": 0.77}, "structure": {"cell": {"a": 14.293, "b": 6.908, "c": 8.133, "beta": 126.14}, "sites": [["Rb", "8f", 0.1733, 0.0133, 0.2303], ["Pu", "4e", 0, 0.5364, 0.25], ["F", "4e", 0, 0.8489, 0.25], ["F", "8f", 0.0745, 0.3747, 0.0663], ["F", "8f", 0.1093, 0.2928, 0.4281], ["F", "8f", 0.1707, 0.3811, 0.8589]], "relaxed_in": "r²SCAN", "starting_structure": "a calculated one from the Alexandria database"}, "ground_state": {"method": "r²SCAN", "program": "dft", "energy_above_hull_meV_per_atom": 5, "magnetic_order": "ferromagnetic", "kind_of_order_is_decided_in_this_method": false}, "notes_on_the_results": {"notes": ["Electrons, whose edge lies at the zone-boundary point k = (1, 0, 0): 16.1 mₑ along b, 47.3 at 4° from a and 82 at 4° from the normal to the ab plane, with a harmonic mean of 31.5. Their density-of-states mass, that of one band with both spins which would hold as many carriers as all their valleys do, is 14.6 mₑ. At the edge's own wavevector, the next band of its spin lies 0.01 eV higher. Among the states within 0.1 eV of the edge, that vertical distance falls to zero. The other spin's edge lies about 0.84 eV higher.", "Holes, whose edge lies at the zone-boundary point k = (0.5, 0.5, −0.5): 72 mₑ at 7° from c, 120 at 7° from the normal to the bc plane and 500 along b, with a harmonic mean of 120. Their density-of-states mass, that of one band with both spins which would hold as many carriers as all their valleys do, is 25.2 mₑ. At the edge's own wavevector, the next band of its spin lies 0.02 eV lower. Among the states within 0.1 eV of the edge, that vertical distance falls to zero. The other spin's edge lies about 0.77 eV lower.", "HSE06 puts the valence top at Γ, so the holes' masses may differ from these.", "The gap of these bands, 1.41 eV, is well under HSE06's, 3.24, so their edges may be other states than the real ones, or have other shapes.", "A check of the slopes at some points suggests that the interpolation makes the holes about 8% too heavy.", "The remaining notes are on the crystal's structure and ground state.", "The crystal's relaxation moved far from the starting structure.", "The ground state's moments on plutonium are the spins alone, without the orbital moments that spin–orbit coupling brings. The real moments on plutonium, and their order, may be quite different, or they may vanish.", "The magnetic order is undecided, since the lowest states are too close to rank with confidence."], "on_the_method": {"known_error": "We have no test on magnets or on bands as narrow as its electrons' and holes', whose masses depend strongly on the functional, and whose real carriers often hop as small polarons."}}, "run_times": {"this_property": ["r²SCAN single point with band energies, 4 runs (20 atoms, 128 k-points, spin-polarised): from 43 s (bands at 46 k-points) to 87 s (bands at 320 k-points) on 16 vCPUs (AMD EPYC), summing to 4.7 min.", "BoltzTraP2, band interpolation and Boltzmann transport (20 atoms, 12 bands, 111 irreducible k-points): 5 s on 4 vCPUs (AMD EPYC).", "Together these used 76 vCPU-minutes."]}}